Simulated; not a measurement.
{"formula": "Ba2Ag15Sn2", "space_group": "R-3m", "property": "electric field gradients and quadrupole couplings", "method": {"name": "r²SCAN", "program": "dft", "known_error": "In our tests on 74 crystals, 83 quadrupole couplings of various elements lay typically 10% from the measured ones, and within 25% four times in five, though small ones can be far off."}, "notes": ["The gradients are for atoms at rest. Vzz is the tensor's principal value of largest size. A coupling is the size of eQVzz/h, for the isotope's tabulated quadrupole moment Q (Stone, IAEA, INDC(NDS)-0833, 2021). A site's number counts its element's sites in the structure's order.", "Spin–orbit coupling is left out, which can move the gradients at and beside Sn. In our tests it moved some heavy elements' by next to nothing, and Bi's in Bi₂Se₃ by over half."], "caution": "Some of these results are doubtful; see the notes after them.", "structure": {"cell": {"a": 9.96, "c": 14.132}, "sites": [["Ba", "6c", 0, 0, 0.3468], ["Ag", "9d", 0.5, 0, 0.5], ["Ag", "18f", 0.3062, 0, 0], ["Ag", "18h", 0.1659, 0.8341, 0.1773], ["Sn", "6c", 0, 0, 0.1001]], "relaxed_in": "r²SCAN", "starting_structure": "a calculated one from the Alexandria database"}, "values": {"sites": {"Ba": {"Vzz_1e21_V_per_m2": 5.49, "asymmetry": 0.0, "Vzz_axis": "along c (towards a neighbouring Sn)", "isotope": "137Ba", "quadrupole_coupling_size_MHz": 31.3, "highest_NQR_line_MHz": 15.7}, "Ag1": {"Vzz_1e21_V_per_m2": -4.59, "asymmetry": 0.88}, "Ag2": {"Vzz_1e21_V_per_m2": -6.96, "asymmetry": 0.44}, "Ag3": {"Vzz_1e21_V_per_m2": -7.7, "asymmetry": 0.53}, "Sn": {"Vzz_1e21_V_per_m2": -13.5, "asymmetry": 0.0}}}, "ground_state": {"method": "r²SCAN", "program": "dft", "energy_above_hull_meV_per_atom": 79, "magnetic_order": "none"}, "notes_on_the_results": {"notes": ["At Ag1, Ag2, Ag3 and Sn, a coarser mesh of k-points may change the gradient by up to a quarter, or by 0.04 × 10²¹ V/m² where it is small.", "Where the asymmetry is near 1, Vzz's sign and axis say little."]}, "run_times": {"this_property": ["r²SCAN single point with electric field gradients, 2 runs (19 atoms): 19 s (256 k-points) and 40 s (500 k-points) on 16 vCPUs."]}}